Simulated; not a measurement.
{"series": "dissociative adsorption, as the cover of the other sites changes (reaction: PH₃(g) → PH₂* + H*; crystal: Si; face: (001)-2×1 with rebonded SB steps; at two neighbouring rebonded atoms at a step's foot (bare Si and bare Si))", "what_changes": "the cover of the other sites", "about": "These values are gathered from the members' own records, and the series may have further members that aren't given here. A pair of members is compared in the methods that have both. The methods disagree on it if two put it in opposite orders, each by more than any stated margin, and it's otherwise too close to tell if one is within that margin. Signs are counted likewise. A percentage is null where the mean size is within the margin. Agreement between methods doesn't show that they're right.", "quantities": [{"quantity": "the barrier from the lowest earlier minimum on the surface to the saddle, in eV", "methods_and_checks": ["Plane-wave PAW DFT on slabs in the DFT code, with no zero-point terms. A learned potential proposed the structures, r²SCAN+rVV10 converged them, and any other method is a single point on those. This sort of step missed our check against measurements. Against 3 measured activation energies of hydrides' and HCl's sticking on Si(001) and Ge(001), with zero-point terms added and the lowest of our mechanisms for each, r²SCAN+rVV10 was off by 0.33 eV on average (98% of their mean size), and too low in each. On the same structures the error was 0.26 eV (77%) in HSE06-D3(BJ), 0.21 eV (62%) in rev-vdW-DF2, 0.19 eV (57%) in RPBE. An apparent activation energy of sticking is only a rough measure of the saddle's energy from the gas. RPBE has no dispersion term, so can put a state that dispersion binds, as it does a large adsorbed molecule, far too high. The methods' agreement is therefore also counted without it."], "members": [{"member": "H", "r²SCAN+rVV10": 0.04, "HSE06-D3(BJ)": 0.06, "rev-vdW-DF2": 0.06, "RPBE": 0.06}, {"member": "none", "note": "Its own record lists a doubt.", "r²SCAN+rVV10": 0.21, "HSE06-D3(BJ)": 0.26, "rev-vdW-DF2": 0.22, "RPBE": 0.23}], "agreement": {"margin": 0.03, "all methods but RPBE": {"on_each_member's_sign": {"agree": 2, "disagree": 0}, "on_each_pair's_order": {"agree": 1, "disagree": 0}}, "all methods": {"on_each_member's_sign": {"agree": 2, "disagree": 0}, "on_each_pair's_order": {"agree": 1, "disagree": 0}}, "HSE06-D3(BJ) against r²SCAN+rVV10": {"on_each_member's_sign": {"agree": 2, "disagree": 0}, "on_each_pair's_order": {"agree": 1, "disagree": 0}, "mean_difference": 0.035, "mean_absolute_difference_as_percent_of_the_mean_size": 28.0, "mean_absolute_difference_in_changes_between_members_as_percent_of_their_mean_size": 17.6}, "rev-vdW-DF2 against r²SCAN+rVV10": {"on_each_member's_sign": {"agree": 2, "disagree": 0}, "on_each_pair's_order": {"agree": 1, "disagree": 0}, "mean_difference": 0.015, "mean_absolute_difference_as_percent_of_the_mean_size": 12.0, "mean_absolute_difference_in_changes_between_members_as_percent_of_their_mean_size": 5.9}, "RPBE against r²SCAN+rVV10": {"on_each_member's_sign": {"agree": 2, "disagree": 0}, "on_each_pair's_order": {"agree": 1, "disagree": 0}, "mean_difference": 0.02, "mean_absolute_difference_as_percent_of_the_mean_size": 16.0, "mean_absolute_difference_in_changes_between_members_as_percent_of_their_mean_size": 0.0}}}, {"quantity": "the largest rise on the whole way from the reactants to the products, any desorption included, in eV", "methods_and_checks": ["Plane-wave PAW DFT on slabs in the DFT code, with no zero-point terms. A learned potential proposed the structures, r²SCAN+rVV10 converged them, and any other method is a single point on those. This sort of step missed our check against measurements. Against 3 measured activation energies of hydrides' and HCl's sticking on Si(001) and Ge(001), with zero-point terms added and the lowest of our mechanisms for each, r²SCAN+rVV10 was off by 0.33 eV on average (98% of their mean size), and too low in each. On the same structures the error was 0.26 eV (77%) in HSE06-D3(BJ), 0.21 eV (62%) in rev-vdW-DF2, 0.19 eV (57%) in RPBE. An apparent activation energy of sticking is only a rough measure of the saddle's energy from the gas. RPBE has no dispersion term, so can put a state that dispersion binds, as it does a large adsorbed molecule, far too high. The methods' agreement is therefore also counted without it."], "members": [{"member": "H", "r²SCAN+rVV10": 0.04, "HSE06-D3(BJ)": 0.06, "rev-vdW-DF2": 0.06, "RPBE": 0.06}, {"member": "none", "note": "Its own record lists a doubt.", "r²SCAN+rVV10": 0.21, "HSE06-D3(BJ)": 0.26, "rev-vdW-DF2": 0.22, "RPBE": 0.23}], "agreement": {"margin": 0.03, "all methods but RPBE": {"on_each_member's_sign": {"agree": 2, "disagree": 0}, "on_each_pair's_order": {"agree": 1, "disagree": 0}}, "all methods": {"on_each_member's_sign": {"agree": 2, "disagree": 0}, "on_each_pair's_order": {"agree": 1, "disagree": 0}}, "HSE06-D3(BJ) against r²SCAN+rVV10": {"on_each_member's_sign": {"agree": 2, "disagree": 0}, "on_each_pair's_order": {"agree": 1, "disagree": 0}, "mean_difference": 0.035, "mean_absolute_difference_as_percent_of_the_mean_size": 28.0, "mean_absolute_difference_in_changes_between_members_as_percent_of_their_mean_size": 17.6}, "rev-vdW-DF2 against r²SCAN+rVV10": {"on_each_member's_sign": {"agree": 2, "disagree": 0}, "on_each_pair's_order": {"agree": 1, "disagree": 0}, "mean_difference": 0.015, "mean_absolute_difference_as_percent_of_the_mean_size": 12.0, "mean_absolute_difference_in_changes_between_members_as_percent_of_their_mean_size": 5.9}, "RPBE against r²SCAN+rVV10": {"on_each_member's_sign": {"agree": 2, "disagree": 0}, "on_each_pair's_order": {"agree": 1, "disagree": 0}, "mean_difference": 0.02, "mean_absolute_difference_as_percent_of_the_mean_size": 16.0, "mean_absolute_difference_in_changes_between_members_as_percent_of_their_mean_size": 0.0}}}, {"quantity": "the saddle's energy from the gas, in eV", "methods_and_checks": ["Plane-wave PAW DFT on slabs in the DFT code, with no zero-point terms. A learned potential proposed the structures, r²SCAN+rVV10 converged them, and any other method is a single point on those. This sort of step missed our check against measurements. Against 3 measured activation energies of hydrides' and HCl's sticking on Si(001) and Ge(001), with zero-point terms added and the lowest of our mechanisms for each, r²SCAN+rVV10 was off by 0.33 eV on average (98% of their mean size), and too low in each. On the same structures the error was 0.26 eV (77%) in HSE06-D3(BJ), 0.21 eV (62%) in rev-vdW-DF2, 0.19 eV (57%) in RPBE. An apparent activation energy of sticking is only a rough measure of the saddle's energy from the gas. RPBE has no dispersion term, so can put a state that dispersion binds, as it does a large adsorbed molecule, far too high. The methods' agreement is therefore also counted without it."], "members": [{"member": "H", "r²SCAN+rVV10": -0.92, "HSE06-D3(BJ)": -1.07, "rev-vdW-DF2": -1.0, "RPBE": -0.57}, {"member": "none", "note": "Its own record lists a doubt.", "r²SCAN+rVV10": -1.14, "HSE06-D3(BJ)": -1.26, "rev-vdW-DF2": -0.95, "RPBE": -0.56}], "agreement": {"margin": 0.03, "all methods but RPBE": {"on_each_member's_sign": {"agree": 2, "disagree": 0}, "on_each_pair's_order": {"agree": 0, "disagree": 1}}, "all methods": {"on_each_member's_sign": {"agree": 2, "disagree": 0}, "on_each_pair's_order": {"agree": 0, "disagree": 1}}, "HSE06-D3(BJ) against r²SCAN+rVV10": {"on_each_member's_sign": {"agree": 2, "disagree": 0}, "on_each_pair's_order": {"agree": 1, "disagree": 0}, "mean_difference": -0.135, "mean_absolute_difference_as_percent_of_the_mean_size": 13.1, "mean_absolute_difference_in_changes_between_members_as_percent_of_their_mean_size": 13.6}, "rev-vdW-DF2 against r²SCAN+rVV10": {"on_each_member's_sign": {"agree": 2, "disagree": 0}, "on_each_pair's_order": {"agree": 0, "disagree": 1}, "mean_difference": 0.055, "mean_absolute_difference_as_percent_of_the_mean_size": 13.1, "mean_absolute_difference_in_changes_between_members_as_percent_of_their_mean_size": 122.7}, "RPBE against r²SCAN+rVV10": {"on_each_member's_sign": {"agree": 2, "disagree": 0}, "on_each_pair's_order": {"agree": 0, "disagree": 0, "too_close_to_tell": 1}, "mean_difference": 0.465, "mean_absolute_difference_as_percent_of_the_mean_size": 45.1, "mean_absolute_difference_in_changes_between_members_as_percent_of_their_mean_size": 104.5}}}, {"quantity": "the adsorption energy, in eV", "methods_and_checks": ["Plane-wave PAW DFT on slabs in the DFT code, with no zero-point terms. A learned potential proposed the structures, r²SCAN+rVV10 converged them, and any other method is a single point on those. This sort of step missed our check against measurements. Against 3 measured activation energies of hydrides' and HCl's sticking on Si(001) and Ge(001), with zero-point terms added and the lowest of our mechanisms for each, r²SCAN+rVV10 was off by 0.33 eV on average (98% of their mean size), and too low in each. On the same structures the error was 0.26 eV (77%) in HSE06-D3(BJ), 0.21 eV (62%) in rev-vdW-DF2, 0.19 eV (57%) in RPBE. An apparent activation energy of sticking is only a rough measure of the saddle's energy from the gas. RPBE has no dispersion term, so can put a state that dispersion binds, as it does a large adsorbed molecule, far too high. The methods' agreement is therefore also counted without it."], "members": [{"member": "H", "r²SCAN+rVV10": -0.96, "HSE06-D3(BJ)": -1.12, "rev-vdW-DF2": -1.06, "RPBE": -0.63}, {"member": "none", "note": "Its own record lists a doubt.", "r²SCAN+rVV10": -1.35, "HSE06-D3(BJ)": -1.51, "rev-vdW-DF2": -1.17, "RPBE": -0.79}], "agreement": {"margin": 0.03, "all methods but RPBE": {"on_each_member's_sign": {"agree": 2, "disagree": 0}, "on_each_pair's_order": {"agree": 1, "disagree": 0}}, "all methods": {"on_each_member's_sign": {"agree": 2, "disagree": 0}, "on_each_pair's_order": {"agree": 1, "disagree": 0}}, "HSE06-D3(BJ) against r²SCAN+rVV10": {"on_each_member's_sign": {"agree": 2, "disagree": 0}, "on_each_pair's_order": {"agree": 1, "disagree": 0}, "mean_difference": -0.16, "mean_absolute_difference_as_percent_of_the_mean_size": 13.9, "mean_absolute_difference_in_changes_between_members_as_percent_of_their_mean_size": 0.0}, "rev-vdW-DF2 against r²SCAN+rVV10": {"on_each_member's_sign": {"agree": 2, "disagree": 0}, "on_each_pair's_order": {"agree": 1, "disagree": 0}, "mean_difference": 0.04, "mean_absolute_difference_as_percent_of_the_mean_size": 12.1, "mean_absolute_difference_in_changes_between_members_as_percent_of_their_mean_size": 71.8}, "RPBE against r²SCAN+rVV10": {"on_each_member's_sign": {"agree": 2, "disagree": 0}, "on_each_pair's_order": {"agree": 1, "disagree": 0}, "mean_difference": 0.445, "mean_absolute_difference_as_percent_of_the_mean_size": 38.5, "mean_absolute_difference_in_changes_between_members_as_percent_of_their_mean_size": 59.0}}}, {"quantity": "the reaction energy, in eV", "methods_and_checks": ["Plane-wave PAW DFT on slabs in the DFT code, with no zero-point terms. A learned potential proposed the structures, r²SCAN+rVV10 converged them, and any other method is a single point on those. This sort of step missed our check against measurements. Against 3 measured activation energies of hydrides' and HCl's sticking on Si(001) and Ge(001), with zero-point terms added and the lowest of our mechanisms for each, r²SCAN+rVV10 was off by 0.33 eV on average (98% of their mean size), and too low in each. On the same structures the error was 0.26 eV (77%) in HSE06-D3(BJ), 0.21 eV (62%) in rev-vdW-DF2, 0.19 eV (57%) in RPBE. An apparent activation energy of sticking is only a rough measure of the saddle's energy from the gas. RPBE has no dispersion term, so can put a state that dispersion binds, as it does a large adsorbed molecule, far too high. The methods' agreement is therefore also counted without it."], "members": [{"member": "H", "r²SCAN+rVV10": -2.59, "HSE06-D3(BJ)": -2.68, "rev-vdW-DF2": -2.56, "RPBE": -2.18}, {"member": "none", "note": "Its own record lists a doubt.", "r²SCAN+rVV10": -2.58, "HSE06-D3(BJ)": -2.64, "rev-vdW-DF2": -2.29, "RPBE": -1.91}], "agreement": {"margin": 0.03, "all methods but RPBE": {"on_each_member's_sign": {"agree": 2, "disagree": 0}, "on_each_pair's_order": {"agree": 0, "disagree": 0, "too_close_to_tell": 1}}, "all methods": {"on_each_member's_sign": {"agree": 2, "disagree": 0}, "on_each_pair's_order": {"agree": 0, "disagree": 0, "too_close_to_tell": 1}}, "HSE06-D3(BJ) against r²SCAN+rVV10": {"on_each_member's_sign": {"agree": 2, "disagree": 0}, "on_each_pair's_order": {"agree": 0, "disagree": 0, "too_close_to_tell": 1}, "mean_difference": -0.075, "mean_absolute_difference_as_percent_of_the_mean_size": 2.9, "mean_absolute_difference_in_changes_between_members_as_percent_of_their_mean_size": null}, "rev-vdW-DF2 against r²SCAN+rVV10": {"on_each_member's_sign": {"agree": 2, "disagree": 0}, "on_each_pair's_order": {"agree": 0, "disagree": 0, "too_close_to_tell": 1}, "mean_difference": 0.16, "mean_absolute_difference_as_percent_of_the_mean_size": 6.2, "mean_absolute_difference_in_changes_between_members_as_percent_of_their_mean_size": null}, "RPBE against r²SCAN+rVV10": {"on_each_member's_sign": {"agree": 2, "disagree": 0}, "on_each_pair's_order": {"agree": 0, "disagree": 0, "too_close_to_tell": 1}, "mean_difference": 0.54, "mean_absolute_difference_as_percent_of_the_mean_size": 20.9, "mean_absolute_difference_in_changes_between_members_as_percent_of_their_mean_size": null}}}]}